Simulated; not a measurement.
{"formula": "Fe4Rh3", "space_group": "I4/mmm", "property": "plasma frequency and Fermi velocity", "method": {"name": "r²SCAN", "program": "The DFT code and BoltzTraP2 26.3.1", "known_error": "In our tests on 28 metals, its plasma frequencies missed the measured ones by 13% in the median and were mostly too high, most of all in the magnets Fe and FeSn, at 1.7 and 2.6 times the measured."}, "notes": ["BoltzTraP2 interpolated the bands from 513 irreducible k-points. The sums over the Fermi surface are at 300 K, without spin–orbit coupling. The plasma frequency is Drude's, unscreened. All electrons are taken to have one mean free path λ, which isn't calculated. Correlations that make electrons heavier are left out.", "These are the figures of the magnetic order that is given, and can change much with that order.", "The remaining notes are on the crystal's structure and ground state.", "r²SCAN puts the magnetic metals Cr, Fe and Co too low in energy beside many of their compounds, so one that has been made can seem unstable, most of all where that element is among its competing phases.", "r²SCAN can give a metal moments that are too large, or that the real one lacks, and can choose the wrong order."], "caution": "The crystal's structure or ground state is in some doubt; see the notes after the results.", "values": {"plasma_frequency_eV": 5.43, "rms_fermi_velocity_1e5_m_per_s": 5.11, "resistivity_times_mean_free_path_1e-16_ohm_m2": 10.8, "lowest_plasma_frequency_eV": 4.79, "highest_plasma_frequency_eV": 5.72, "resistivity_times_mean_free_path_along_best_axis_1e-16_ohm_m2": 8.85, "resistivity_times_mean_free_path_along_worst_axis_1e-16_ohm_m2": 19.5, "spin_polarisation_of_current_percent": 52}, "structure": {"cell": {"a": 2.913, "c": 21.582}, "sites": [["Fe", "4e", 0, 0, 0.1391], ["Fe", "4e", 0, 0, 0.4286], ["Rh", "2a", 0, 0, 0], ["Rh", "4e", 0, 0, 0.2928]], "relaxed_in": "r²SCAN", "starting_structure": "a calculated one from the Alexandria database"}, "ground_state": {"method": "r²SCAN", "program": "dft", "energy_above_hull_meV_per_atom": 82, "magnetic_order": "ferromagnetic"}, "notes_on_the_results": {"notes": ["The plasma frequency is 5.72 eV in the ab plane and 4.79 along c, with a root mean square of 5.43.", "The resistivity times λ is 8.85 × 10⁻¹⁶ Ω m² in the ab plane and 19.5 along c, with a harmonic mean of 10.8.", "The mean plasma frequency is 4.73 eV for the majority spin and 2.66 eV for the minority spin, which add in squares. In these sums the two spins have 0.13 and 0.43 states per eV and atom, with root-mean-square velocities of 9.26 and 2.86 × 10⁵ m/s. With one relaxation time, the current's spin polarisation is 52%, in favour of the majority spin.", "The remaining notes are on the crystal's structure and ground state.", "The ground state leaves out spin–orbit coupling, which is strong on Rh, and can change or remove the moments, and with them the order and any gap."]}, "run_times": {"this_property": ["r²SCAN single point with band energies, 5 runs (7 atoms, 1,152 k-points, spin-polarised): from 12 s (bands at 106 k-points) to 22 s (bands at 320 k-points) on 16 vCPUs (AMD EPYC), summing to 94 s.", "BoltzTraP2, band interpolation and Boltzmann transport, 3 runs (7 atoms, 14 bands): from 36 s (210 irreducible k-points) to 45 s (106 irreducible k-points) on 4 vCPUs (AMD EPYC), summing to 2.0 min.", "Together these used 33 vCPU-minutes."]}}